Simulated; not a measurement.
{"formula": "Ti3CoTe", "space_group": "P2_1/m", "property": "magnetic ground state among collinear orders", "method": {"name": "r²SCAN", "program": "dft", "known_error": "On metals with no moment on V to Ni or in an f shell in our tests, it told rightly whether a magnet has a net moment or is an antiferromagnet in 4 of 7, gave moments to 7 of 18 that have no magnetic order, and made weak magnets' moments several times too large. Its competing phases and elements may have used any of our builds. Put on one zero, their energies agreed within 0.13 meV per atom in nine of ten, but about one magnetic run in fifty ended in another state."}, "notes": ["The moments are spins alone, and a site's is that within a sphere whose radius is about 0.4 of its atom's shortest bond.", "A label such as Ti1 counts that element's sites, in the structure's order.", "The values with spin–orbit coupling rest on a further run, with no atom moved and the spins started along c. All the others leave it out.", "Moments that are too large can reverse the polarisation's sign, as they do in iron.", "In our tests r²SCAN made most magnetic metals' net moments too large, a few by over half. A weak moment can be several times too large, and even a large one may not be real."], "caution": "Some of these results are doubtful; see the notes after them.", "values": {"magnetic_order": "ferromagnetic", "kind_of_order_is_decided_in_this_method": false, "net_moment_μB_per_formula_unit": 0.54, "magnetisation_T": 0.073, "site_moments_μB": {"Ti1": 0.05, "Ti2": 0.06, "Ti3": 0.33, "Co": -0.14}, "spin_polarisation_at_fermi_level_percent": -15, "with_spin_orbit": {"sizes_of_spin_moments_μB": {"Ti": {"from": 0.05, "to": 0.33}}, "net_spin_moment_μB_per_formula_unit": 0.55}, "without_it_on_the_same_k_points": {"sizes_of_spin_moments_μB": {"Ti": {"from": 0.05, "to": 0.33}}, "net_spin_moment_μB_per_formula_unit": 0.55}, "list_of_orders": [{"order": "parallel spins", "energy_meV_per_magnetic_atom": 0}, {"order": "spins opposed in none of the Ti3–Ti3 pairs at 3.75 Å, all at 3.89 Å, all at 5.62 Å and none at 7.14 Å", "energy_meV_per_magnetic_atom": 1.1}, {"order": "spins opposed in none of the Ti3–Ti3 pairs at 3.75 Å, all at 3.89 Å, none at 5.62 Å and all at 7.14 Å", "energy_meV_per_magnetic_atom": 2.4}, {"order": "spins opposed in none of the Ti3–Ti3 pairs at 3.75 Å, none at 3.89 Å, all at 5.62 Å and all at 7.14 Å", "energy_meV_per_magnetic_atom": 4.2}, {"order": "spins opposed in all of the Ti3–Ti3 pairs at 3.75 Å, half at 3.89 Å, half at 5.62 Å and none at 7.14 Å (0.2 μB on Ti)", "energy_meV_per_magnetic_atom": 13.1}]}, "structure": {"cell": {"a": 7.041, "b": 3.753, "c": 7.136, "beta": 114.65}, "sites": [["Ti", "2e", 0.0241, 0.25, 0.2113], ["Ti", "2e", 0.3254, 0.25, 0.9145], ["Ti", "2e", 0.6877, 0.25, 0.408], ["Co", "2e", 0.0843, 0.25, 0.5948], ["Te", "2e", 0.6719, 0.25, 0.7993]], "relaxed_in": "r²SCAN", "starting_structure": "a calculated one from the Alexandria database"}, "ground_state": {"method": "r²SCAN", "program": "dft", "energy_above_hull_meV_per_atom": 125}, "notes_on_the_results": {"notes": ["By their coarse meshes of k-points, the list's energies can be several meV off.", "The polarisation is averaged over about 0.1 eV, and is negative since it favours the minority spin.", "The magnetic order is undecided, since the lowest states are too close to rank with confidence. One of them has opposed spins and no net moment, and the values are for another. DFT often gives a metal weak moments that the real one lacks, so this one's may not be real.", "This is the lowest state found from 14 collinear starts. The list's distances and energies, per magnetic atom, are from rougher runs with fewer k-points, on the structure relaxed from parallel spins. With the two compared states relaxed and with the full k-points, the best other state lies 0.8 meV per magnetic atom higher. The list leaves out further states, from +9.2 up. The atoms that count as magnetic here are 1/3 of the Ti."]}}